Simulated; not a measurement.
{"material": "amorphous SiO₂/largely crystalline HfO₂ with an oxide layer of 75% P and 25% Nd", "family": "dipole layers between amorphous silica and largely crystalline hafnia", "design": {"dopant": "P", "codopant": "Nd", "share": 25}, "added_cations_1e14_per_cm2": {"Nd": 1.81, "P": 5.44}, "method": "Learned potentials made this structure. NEP89 quenched the two films, and PET-MAD relaxed them, and then, with every mass set to 25 u, melted the middle of the stack at 5000 K, held it at 3200 K for 4.5 ps, cooled it to 1400 K in 9 ps and then to 100 K, and relaxed it. r²SCAN in our DFT code at 500 eV (PAW, Γ point, dipole correction) then relaxed it for up to 12 steps, towards 0.12 eV/Å. Atoms tagged 0 stayed where the potentials put them, and those tagged 2 moved as one body. The undoped stacks' and crystalline oxides' values were calculated beforehand in our DFT code, with the same PAW files. A threshold shift is the vacuum step of a blank, which is the same stack with a layer of HfO₂, less this stack's. The learned potential is poor for open 4f shells, so it melted La in place of Nd, and only the DFT relaxation tells the two apart. There Nd is trivalent, with its 4f electrons held in the core, so their levels are left out of the gap. In trials with P alone, no chain of bonds joined the silica to the hafnia in 3 of 16 cells. The shift of such a cell is that of two separate faces with the oxide between them, and not of a bonded gate stack.", "check_against_measurements": "This method missed its check: for six elements, differences between mean shifts were 0.32 V off, where 0.25 was allowed and predicting no change gives 0.44. That supports a large change's direction, and not its size. The other quantities are unchecked. No measured shift was compared for Nd. No measured shift was compared for P.", "limits": "There is no silicon channel, gate metal or fixed charge, and the layer was put at the interface by hand. The potentials have no explicit long-range electrostatics. PET-MAD's energies favour large dipoles more than r²SCAN's do, so it probably exaggerates differences between layers. The slab's free faces can set its gap. The melt's height is fixed by an assumed volume for each oxide, which the added thickness mostly repeats.", "note": "This is one small glass. Its step scatters from glass to glass by 0.6 to 1.2 V, depending on the layer, so only the mean of many is a prediction. A state's shares are as our DFT code divides it among the atoms, and another division would give other shares.", "caution": "Some of these results are doubtful; see the notes after them.", "zero_of_the_shifts": "The blank only adds HfO₂ to HfO₂, which should shift nothing, yet its vacuum step lies 0.26 ± 0.05 V from that of the stack with no layer, for an unknown cause. So the zero of these shifts is unsure by about that much, and those from the blank were mostly more negative than the measured ones.", "threshold_shift_of_all_cells_V": {"mean": -0.706, "standard_error": 0.099, "cells": 126, "mean_from_the_stack_with_no_layer": -0.432}, "r2SCAN": {"vacuum_step_hafnia_less_silica_eV": -2.824, "slab_gap_eV": 2.998, "highest_filled_state_shares": {"O": 0.94, "Si": 0.03, "Hf": 0.0, "P": 0.0, "Nd": 0.02}, "lowest_empty_state_shares": {"O": 0.43, "Si": 0.0, "Hf": 0.57, "P": 0.0, "Nd": 0.0}, "threshold_shift_V": 1.734, "largest_force_left_eV_per_angstrom": 0.194, "dopants": {"Nd": {"effective_coordination_number": 5.33, "oxygen_bond_angstrom": 2.41, "share_of_its_oxygens_on_Si": 0.23, "share_of_its_oxygens_on_Hf": 0.54}, "P": {"effective_coordination_number": 3.88, "oxygen_bond_angstrom": 1.539, "share_of_its_oxygens_on_Si": 0.09, "share_of_its_oxygens_on_Hf": 0.65}}, "Si_O_Si_bridges": 46, "oxygens_on_one_Si": 4, "O_O_bonds": 0}, "structure_from_the_learned_potentials": {"cell_angstrom": [10.5, 10.5, 30.0], "elements": "O O O Si O O Si Si O O O O O O Si O O Si Si O O O Si O O Si Si Si Si O O O Si Si O O O O O O O O O Si O Si O O O O O O Si Si Si O Si O Si O Si O O Si O Si Si O O O O O O O Hf Hf O O O Hf O O O Hf O Hf Hf O O O O Hf O Hf O O Hf O Hf O Hf O O Hf O Hf O O O O O O Hf O O O O Hf Hf Hf O O O O O Hf O Hf O O O Hf Hf Hf O O Hf O Hf O O O O O O P O Nd O O O P O Nd O O O O O O O P O O O O P P O P", "tags": "01010100010011000111100111110000001010000111001100110011100000001111001121211112211112222111111121111222212212222111221122211112121121122122112111111111111111111111111111", "positions_angstrom": [[1.491, 1.993, 8.71], [2.289, 4.217, 10.274], [9.067, 2.102, 5.204], [4.473, 10.042, 12.791], [9.126, 8.83, 7.362], [5.177, 5.46, 11.402], [10.117, 4.784, 8.086], [3.852, 3.66, 6.373], [1.049, 8.034, 7.428], [5.916, 9.865, 12.031], [8.272, 7.332, 5.361], [5.706, 0.946, 7.931], [7.48, 2.176, 9.58], [0.28, 10.166, 8.785], [5.2, 6.271, 6.988], [8.322, 10.027, 5.166], [3.523, 3.583, 7.933], [0.726, 0.916, 9.654], [1.957, 4.067, 11.904], [0.477, 4.767, 12.147], [8.5, 8.915, 11.677], [2.605, 4.09, 5.46], [10.39, 8.672, 8.364], [1.785, 0.333, 10.762], [9.076, 6.358, 11.593], [8.513, 2.156, 10.84], [7.374, 10.067, 11.359], [9.639, 4.881, 11.231], [1.323, 4.971, 5.835], [8.034, 4.657, 5.558], [4.728, 7.453, 5.982], [4.507, 6.543, 8.435], [7.152, 0.854, 8.682], [3.943, 8.838, 6.277], [2.347, 8.033, 9.873], [4.949, 4.838, 6.283], [10.05, 4.789, 9.666], [9.481, 3.463, 7.382], [6.614, 1.457, 5.485], [8.233, 0.871, 7.463], [0.058, 4.29, 5.096], [7.218, 10.104, 9.717], [2.779, 4.529, 13.183], [3.793, 7.841, 9.123], [1.112, 4.947, 7.463], [1.286, 8.006, 5.816], [9.964, 1.648, 10.334], [3.64, 2.06, 10.169], [4.82, 10.1, 5.851], [6.773, 6.34, 7.249], [8.644, 3.631, 11.502], [9.921, 7.843, 9.649], [9.26, 3.594, 5.764], [5.319, 1.043, 6.341], [2.726, 3.023, 9.215], [3.167, 9.243, 12.212], [2.824, 1.422, 11.432], [9.29, 6.03, 7.446], [9.034, 8.709, 5.737], [0.013, 8.662, 5.088], [8.076, 6.075, 6.365], [2.578, 8.879, 5.427], [1.52, 6.485, 5.338], [8.101, 0.973, 5.84], [5.235, 8.898, 18.797], [2.219, 8.143, 11.509], [9.644, 7.842, 11.24], [0.641, 8.098, 11.921], [3.565, 8.89, 7.856], [4.25, 2.17, 5.944], [3.92, 1.051, 12.552], [7.949, 1.014, 11.857], [6.907, 5.294, 24.206], [0.586, 4.323, 16.177], [4.195, 5.531, 24.306], [4.381, 8.74, 20.666], [3.382, 4.631, 16.446], [7.71, 8.873, 19.536], [9.429, 6.509, 15.993], [4.312, 1.628, 24.345], [8.219, 0.18, 24.348], [7.329, 9.526, 14.744], [8.112, 3.677, 21.271], [9.446, 8.886, 20.46], [8.639, 0.314, 16.386], [6.977, 7.222, 23.52], [1.413, 3.487, 22.737], [5.274, 7.244, 24.739], [10.493, 3.411, 24.325], [2.664, 8.861, 19.638], [5.462, 0.108, 20.787], [9.675, 4.659, 17.355], [2.44, 0.778, 20.843], [1.509, 10.492, 19.104], [8.208, 1.151, 21.935], [10.435, 5.911, 18.792], [9.57, 9.002, 24.141], [2.433, 6.507, 21.22], [3.911, 5.084, 20.656], [5.093, 6.878, 20.354], [9.254, 2.123, 20.497], [8.036, 7.98, 24.912], [8.322, 6.104, 22.375], [9.186, 5.031, 23.9], [5.702, 1.878, 22.912], [3.923, 2.048, 20.005], [2.726, 2.038, 23.264], [4.906, 5.318, 22.491], [10.425, 7.216, 20.983], [2.341, 4.944, 23.743], [2.99, 10.42, 24.505], [8.494, 8.935, 22.431], [6.397, 3.8, 22.758], [5.176, 5.811, 17.789], [3.242, 9.278, 22.266], [2.538, 3.608, 20.992], [10.269, 6.691, 24.386], [4.185, 8.858, 23.975], [6.383, 7.141, 18.701], [5.789, 8.094, 14.824], [4.643, 3.578, 24.82], [5.503, 10.439, 24.466], [8.03, 3.218, 23.804], [7.694, 5.068, 16.75], [9.805, 3.636, 19.369], [9.264, 5.372, 20.551], [5.194, 3.433, 20.983], [9.397, 1.723, 23.682], [0.235, 8.784, 18.882], [0.218, 0.274, 24.293], [2.031, 7.41, 17.251], [6.459, 10.463, 18.982], [6.839, 0.038, 22.84], [1.435, 7.15, 19.283], [10.372, 0.182, 20.49], [2.888, 7.272, 24.201], [1.699, 0.142, 22.772], [5.172, 7.462, 13.013], [1.305, 6.749, 22.994], [5.81, 8.692, 22.572], [0.163, 1.991, 22.09], [0.075, 4.988, 22.282], [0.847, 8.718, 23.108], [5.298, 1.498, 18.532], [4.765, 7.847, 10.509], [2.746, 8.309, 16.228], [6.557, 1.478, 15.278], [4.199, 1.092, 16.499], [8.949, 2.712, 16.951], [7.138, 7.533, 16.781], [2.934, 5.738, 18.819], [9.191, 1.337, 17.453], [1.769, 2.458, 12.065], [1.67, 5.64, 14.778], [3.027, 6.772, 11.963], [8.315, 1.126, 18.789], [2.108, 8.042, 14.881], [2.773, 1.412, 18.392], [2.717, 9.772, 16.756], [6.279, 10.169, 16.885], [4.157, 3.802, 18.765], [7.172, 0.192, 15.705], [7.18, 6.515, 14.637], [0.1, 0.963, 17.802], [4.259, 7.85, 16.108], [7.778, 6.109, 19.558], [3.884, 4.987, 17.801], [4.623, 6.765, 11.72], [4.687, 9.831, 14.376], [7.905, 6.385, 15.981]]}, "structure_after_r2SCAN": {"cell_angstrom": [10.5, 10.5, 30.0], "elements": "O O O Si O O Si Si O O O O O O Si O O Si Si O O O Si O O Si Si Si Si O O O Si Si O O O O O O O O O Si O Si O O O O O O Si Si Si O Si O Si O Si O O Si O Si Si O O O O O O O Hf Hf O O O Hf O O O Hf O Hf Hf O O O O Hf O Hf O O Hf O Hf O Hf O O Hf O Hf O O O O O O Hf O O O O Hf Hf Hf O O O O O Hf O Hf O O O Hf Hf Hf O O Hf O Hf O O O O O O P O Nd O O O P O Nd O O O O O O O P O O O O P P O P", "tags": "01010100010011000111100111110000001010000111001100110011100000001111001121211112211112222111111121111222212212222111221122211112121121122122112111111111111111111111111111", "positions_angstrom": [[1.491, 1.993, 8.71], [2.318, 4.162, 10.25], [9.067, 2.102, 5.204], [4.514, 9.865, 12.716], [9.126, 8.83, 7.362], [5.206, 5.345, 11.113], [10.117, 4.784, 8.086], [3.852, 3.66, 6.373], [1.049, 8.034, 7.428], [5.937, 9.742, 11.932], [8.272, 7.332, 5.361], [5.706, 0.946, 7.931], [7.498, 2.149, 9.613], [0.263, 10.162, 8.79], [5.2, 6.271, 6.988], [8.322, 10.027, 5.166], [3.523, 3.583, 7.933], [0.749, 0.896, 9.654], [2.032, 3.976, 11.86], [0.546, 4.667, 12.159], [8.536, 8.835, 11.608], [2.605, 4.09, 5.46], [10.39, 8.672, 8.364], [1.829, 0.275, 10.726], [9.134, 6.277, 11.587], [8.536, 2.093, 10.867], [7.41, 9.985, 11.304], [9.693, 4.798, 11.242], [1.323, 4.971, 5.835], [8.034, 4.657, 5.558], [4.728, 7.453, 5.982], [4.507, 6.543, 8.435], [7.152, 0.854, 8.682], [3.943, 8.838, 6.277], [2.342, 7.988, 9.842], [4.949, 4.838, 6.283], [10.076, 4.726, 9.673], [9.481, 3.463, 7.382], [6.614, 1.457, 5.485], [8.233, 0.871, 7.463], [0.058, 4.29, 5.096], [7.248, 10.072, 9.673], [2.918, 4.43, 13.087], [3.783, 7.833, 9.09], [1.112, 4.947, 7.463], [1.286, 8.006, 5.816], [9.998, 1.606, 10.374], [3.68, 2.003, 10.147], [4.82, 10.1, 5.851], [6.773, 6.34, 7.249], [8.694, 3.558, 11.554], [9.961, 7.787, 9.624], [9.26, 3.594, 5.764], [5.319, 1.043, 6.341], [2.755, 2.976, 9.2], [3.181, 9.094, 12.201], [2.883, 1.332, 11.405], [9.29, 6.03, 7.446], [9.034, 8.709, 5.737], [0.013, 8.662, 5.088], [8.076, 6.075, 6.365], [2.578, 8.879, 5.427], [1.52, 6.485, 5.338], [8.101, 0.973, 5.84], [5.587, 8.027, 18.366], [2.243, 8.006, 11.475], [9.683, 7.758, 11.208], [0.673, 7.986, 11.906], [3.565, 8.89, 7.856], [4.25, 2.17, 5.944], [3.962, 0.888, 12.528], [7.969, 0.921, 11.854], [7.251, 4.422, 23.77], [0.754, 3.648, 15.817], [4.539, 4.66, 23.87], [4.78, 7.867, 20.24], [3.553, 3.961, 16.037], [8.079, 8.015, 19.025], [9.767, 6.038, 15.368], [4.655, 0.757, 23.909], [8.563, -0.692, 23.912], [7.483, 9.172, 14.209], [8.428, 2.829, 20.846], [9.784, 8.051, 19.99], [8.824, -0.36, 15.984], [7.32, 6.35, 23.083], [1.757, 2.616, 22.301], [5.617, 6.372, 24.303], [10.836, 2.54, 23.889], [3.019, 8.053, 19.248], [6.039, -0.905, 20.432], [9.881, 3.897, 17.004], [2.787, -0.054, 20.391], [1.862, 9.673, 18.602], [8.572, 0.305, 21.531], [10.825, 5.074, 18.399], [9.913, 8.13, 23.705], [2.839, 5.71, 20.819], [4.309, 4.297, 20.205], [5.546, 6.011, 19.912], [9.591, 1.266, 20.079], [8.379, 7.108, 24.476], [8.666, 5.233, 21.939], [9.529, 4.159, 23.464], [6.046, 1.006, 22.476], [4.053, 1.344, 19.555], [3.069, 1.166, 22.828], [5.249, 4.447, 22.055], [10.778, 6.385, 20.568], [2.685, 4.072, 23.307], [3.334, 9.549, 24.069], [8.838, 8.063, 21.994], [6.741, 2.928, 22.322], [5.521, 5.076, 17.224], [3.61, 8.45, 21.829], [2.834, 2.857, 20.538], [10.612, 5.819, 23.949], [4.528, 7.986, 23.539], [6.789, 6.306, 18.208], [6.056, 7.68, 14.572], [4.986, 2.707, 24.384], [5.847, 9.567, 24.03], [8.374, 2.347, 23.368], [8.055, 4.543, 16.186], [10.142, 2.802, 18.981], [9.619, 4.523, 20.134], [5.48, 2.592, 20.542], [9.74, 0.852, 23.246], [0.585, 7.949, 18.447], [0.561, -0.598, 23.857], [2.309, 6.665, 16.833], [6.752, 9.618, 18.551], [7.183, -0.833, 22.404], [1.794, 6.346, 18.904], [10.696, -0.661, 20.033], [3.232, 6.4, 23.765], [2.042, -0.73, 22.336], [5.278, 7.234, 12.83], [1.648, 5.877, 22.558], [6.153, 7.821, 22.136], [0.52, 1.122, 21.663], [0.427, 4.128, 21.85], [1.19, 7.846, 22.672], [5.436, 0.557, 18.237], [4.78, 7.824, 10.45], [2.997, 7.733, 15.948], [6.758, 1.034, 15.158], [4.408, 0.55, 16.143], [9.18, 1.986, 16.611], [7.516, 6.978, 16.354], [3.35, 5.036, 18.412], [9.438, 0.596, 17.07], [1.845, 2.372, 12.06], [1.642, 5.318, 14.636], [3.082, 6.626, 11.822], [8.562, 0.357, 18.4], [2.31, 7.667, 14.615], [2.888, 0.838, 17.982], [2.938, 9.124, 16.664], [6.462, 9.447, 16.406], [4.543, 3.067, 18.259], [7.344, -0.319, 15.333], [7.42, 6.097, 14.178], [0.328, 0.157, 17.381], [4.498, 7.321, 15.794], [8.187, 5.202, 19.005], [4.214, 4.276, 17.324], [4.659, 6.623, 11.526], [4.784, 9.547, 14.286], [8.259, 5.882, 15.442]]}, "notes_on_the_results": {"known_limit": "Where our DFT code holds a lanthanide's 4f shell in the core, it uses pslibrary's PAW files with an added f projector. That projector was set by agreement with VASP, so a repeat in VASP isn't wholly independent. "}, "run_times": ["melt and quench of 2 cells with the learned potential PET-MAD, 64 runs (170 atoms): 2,519 to 5,143 s each on 4 vCPUs (AMD EPYC, Intel Xeon).", "r²SCAN relaxation in our DFT code, 127 runs (170 atoms): 147 to 1,183 s each on 16 vCPUs (AMD EPYC, Intel Xeon).", "HSE06 single point in our DFT code, 4 runs (170 atoms): 701 to 963 s each on 16 vCPUs (Intel Xeon).", "r²SCAN relaxation in our DFT code (170 atoms): 905 s on 16 vCPUs (Intel Xeon)."]}